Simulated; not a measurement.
{"formula": "CaMg2I6", "space_group": "C2/m", "property": "spin–orbit splittings at the band edges", "method": {"name": "r²SCAN with spin–orbit coupling", "program": "dft", "known_error": "In our tests on 11 semiconductors with no atom heavier than tellurium, r²SCAN's split-off energies were typically 5% under the measured ones (in Carrier and Wei, arXiv:cond-mat/0403409), while its gaps are usually too narrow, and its spin splittings have had only one test against measurement (Sakano et al., arXiv:1205.3005)."}, "notes": ["The bands, and so the gap, were made self-consistent with spin–orbit coupling, with no atom moved.", "The crystal has an inversion, which with time reversal keeps every level twofold, so no band's spins are split.", "Coordinates of k are in the reciprocal axes of the conventional cell.", "The remaining notes are on the crystal's structure and ground state.", "The gap of a halide in r²SCAN+rVV10 is typically 25 to 35% too narrow, by our tests.", "With spin–orbit coupling a gap in r²SCAN+rVV10 is usually too narrow, so it needn't be nearer the real one than the gap without."], "caution": "The crystal's structure or ground state is in some doubt; see the notes after the results.", "structure": {"cell": {"a": 15.767, "b": 4.245, "c": 10.141, "beta": 105.09}, "sites": [["Ca", "2a", 0, 0, 0], ["Mg", "4i", 0.3315, 0, 0.6624], ["I", "4i", 0.0357, 0, 0.3161], ["I", "4i", 0.3017, 0, 0.3656], ["I", "4i", 0.3533, 0, 0.9594]], "relaxed_in": "r²SCAN+rVV10", "starting_structure": "a calculated one from the Alexandria database"}, "values": {"r²SCAN_gap_without_the_coupling_eV": 4.05, "r²SCAN_gap_with_the_coupling_eV": 3.73, "valence_top_at": "Γ", "conduction_bottom_at": "near k = (1, 0.44, −0.08)", "valence_spin_splitting_meV": 0, "valence_spin_splitting_coefficient_α_eV_Å": 0, "conduction_spin_splitting_meV": 0, "conduction_spin_splitting_coefficient_α_eV_Å": 0}, "ground_state": {"method": "r²SCAN+rVV10", "program": "dft", "energy_above_hull_meV_per_atom": 11, "magnetic_order": "none"}, "notes_on_the_results": {"notes": ["Without the coupling, the valence edge at Γ has three levels within 126 meV. With it, the second pair of levels there lies 82 meV lower than the first, and the third 543 meV lower. The closest fit to one threefold level has a split-off energy of 494 meV. That doesn't count as a value, since without the coupling another level lies 429 meV lower, and the coupling here may be strong enough to mingle the two.", "Without the coupling, the conduction edge isn't a threefold level that lies clear of the other bands, so it gets no split-off energy.", "The remaining notes are on the crystal's structure and ground state.", "Learned potentials relaxed some other structures of this formula and put them higher, and DFT didn't calculate them, so one may still be lower."]}, "run_times": {"this_property": ["r²SCAN single point, 2 runs (9 atoms): 10 s (36 k-points) and 36 s (120 k-points) on 4 vCPUs (Intel Xeon).", "r²SCAN single point with band energies (9 atoms, 36 k-points, bands at 78 k-points): 9 s on 16 vCPUs (Intel Xeon).", "r²SCAN single point with band energies, 2 runs (9 atoms, 36 k-points): 18 s (bands at 14 k-points) and 21 s (bands at 15 k-points) on 4 vCPUs (Intel Xeon).", "r²SCAN+SOC single point with band energies (9 atoms, 36 k-points, with a search for the band edges over many further k-points): 26 s on 16 vCPUs (Intel Xeon).", "Together these used 15 vCPU-minutes."]}}